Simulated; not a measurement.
{"fragment": "Pt(CH2CHCH2)2", "formula": "PtC6H10", "covered_by": "Cl*, 9 in the cell, or 5.7 a nm²", "face": "PtSi(011)", "about": "Part of a network of reactions for the thermal atomic layer deposition of PtSi on itself. The slab was cut from the crystal at rev-vdW-DF2's lattice (a = 5.657, b = 3.626, c = 5.967 Å), and is 8.2 Å thick, with its lowest 50% of atoms held and Si outermost. In rev-vdW-DF2 it had the lowest surface energy of 37 endings of 9 low-index faces that aren't polar, each in its smallest cell, at chemical potentials midway between those of the film's equilibria with its two neighbouring solids. In rev-vdW-DF2's tests of this slab with Cl, CO and an adatom, a finer k-mesh than the energies' moved an energy of adsorption by up to 0.02 eV (1.4%), and more held layers by 0.11 eV (9.7%), where the percentages are of those energies' mean size.", "method": "Plane-wave PAW DFT in our DFT code. rev-vdW-DF2 made the structures and vibrations, from starts that learned potentials proposed, and r²SCAN+rVV10, optB88-vdW and RPBE are single points on those structures. optB88-vdW is close kin to rev-vdW-DF2, so their agreement shows little. RPBE has no dispersion, so it binds large fragments too weakly, to the slab and to each other. A star marks what is adsorbed. Energies are electronic, with no zero-point energy unless they say so. PET-MAD ran with D3 dispersion. The slab is Pt48Si48, with its lowest 48 atoms held, in a cell of 1.58 nm² by 27.5 Å, with a dipole correction. Its k-mesh is 2×2 shifted for structures and 2×2 shifted for energies, which are extrapolated from a Gaussian smearing of 0.2 eV. Each energy had a search for lower electronic states. rev-vdW-DF2's also tested for a magnet, and the other methods have spin only where it found one. In a bond or a structure the slab's atoms are marked (s) and the layer's (l), and z is from the slab's highest atom under the layer alone. Atoms count as bonded within 1.22 times the sum of their covalent radii plus 0.1 Å, and hollows of different stacking aren't told apart. Wavenumbers are with the slab held still, so by the reduced mass the stretch of a bond to one of its atoms is too low, by up to about half where that atom is much the lighter. The layer is held still too, so the stretch of a heavy atom's bond to one of its light atoms can be several times too low. The layer's copies are spectators, and whatever the equation names is added to them. Every structure has that same count, which stay whole on the slab but are arranged anew, and its energy is taken against the layer alone, as its own search arranged it, which needn't be the lowest way. What is added can squeeze the spectators into the rest of a small cell, which can cost more than on a wide face at this coverage. Only a metal atom that is added, bare or in a complex, may bond to spectators, and not if one of its ligands is their like. Any other bond to one counts as another species, and so as another step. Whether such a layer would form, or last at a process's temperature, isn't tested here.", "the_layer_alone_in_rev-vdW-DF2": {"copies_by_their_bonds": {"Cl to 1 Si": 8, "Cl to 1 Pt and 1 Si": 1}}, "known_errors": ["Against 9 binding energies of H, O and small molecules on Ru, Rh and Ir, derived from measurements, the mean absolute error was 0.33 eV (29% of the mean size) in rev-vdW-DF2, 0.49 (43%) in r²SCAN+rVV10, 0.33 (29%) in optB88-vdW and 0.29 (25%) in RPBE. In rev-vdW-DF2, all of them were too strong. RPBE's error is mostly that of NH₃ and two alkanes, which it binds too weakly or not at all. In rev-vdW-DF2, 7 differences between them of over 0.2 eV (0.61 on average) were 25% off, and 100% had the right sign. So rev-vdW-DF2 missed our pass mark (0.2 eV and 25%, with differences under 50% off and 85% right in sign). Trends between faces are barely tested. No measured case had a halogen, a precursor or a large ligand, or was on Mo or a compound.", "In all 26 whole reactions that were checked against tabulated enthalpies (of metal halides, carbonyls and RuO₄), all four methods put the way from the gaseous precursor to the film too far uphill, by a mean 1.6 to 1.9 eV a molecule (47% to 57% of the mean size). Their spread doesn't show this error, and how it's shared among the steps is unknown.", "That check is of clean faces. Among spectators only two values were checked, water's binding among O on Ru and CO's barrier to burning among O on Rh (with 0.44 of a layer, against the measured 0.5), and the mean absolute error was 0.18 eV (20% of the mean size) in rev-vdW-DF2, 0.33 (37%) in r²SCAN+rVV10, 0.18 (21%) in optB88-vdW and 0.27 (30%) in RPBE. These are too few for a pass.", "A lower arrangement may exist. A fragment that is no step's reactant has seldom had such a start.", "Of 161 random states and tops on covered faces, a search twice as long from another seed found one lower by over 0.1 eV for 29 (18%), by 1.12 eV at most, and only a higher one for 25. It found one for 1 of the 2 that had none.", "In 14 random cases with no spin in the narrower cells, VASP's r²SCAN+rVV10 gave the saddles' heights over their two ends within 0.008 eV of this program's on average (1.0% of their mean size), and 0.04 eV at worst."], "search": "The learned potential PET-MAD relaxed 112 starts, and then 64 changes to the lowest. The starts brought the free molecule down onto the layer or into a hole in it, or took its poses from the clean face, so a lower form may lie behind a barrier. Another learned potential relaxed the lowest again. DFT relaxed 6 of the proposed structures.", "reaction": "Pt(CH2CHCH2)2(g) → Pt(CH2CHCH2)2*", "its_energy_eV": {"covered": {"rev-vdW-DF2": -0.66, "r²SCAN+rVV10": -0.83, "optB88-vdW": -0.76, "RPBE": 2.23, "range": "3.06 eV, 273% of their mean size (0.17 eV without RPBE)", "signs": "differ, but only by RPBE's"}, "clean": {"rev-vdW-DF2": -3.88, "r²SCAN+rVV10": -4.45, "optB88-vdW": -3.94, "RPBE": -2.41}}, "rise_from_the_clean_face_eV": {"rev-vdW-DF2": 3.22, "r²SCAN+rVV10": 3.62, "optB88-vdW": 3.18, "RPBE": 4.64, "range": "1.46 eV, 40% of their mean size (0.44 eV without RPBE)", "signs": "agree"}, "in_rev-vdW-DF2": {"bonded": "Pt to 2 Pt and 1 Si; C to 1 Si (×2)", "bonded_on_the_clean_face": "Pt to 2 Pt and 1 Si; C to 1 Si (×2)", "bonds_to_the_slab_Å": {"Pt1–Si(s)": [2.36], "Pt1–Pt(s)": [2.83, 2.87], "C7–Si(s)": [1.89], "C15–Si(s)": [1.89]}, "own_bonds_Å": {"Pt1–C2": 2.25, "Pt1–C5": 2.41, "C2–C5": 1.39, "C5–C7": 1.5, "Pt1–C10": 2.2, "Pt1–C13": 2.33, "C10–C13": 1.4, "C13–C15": 1.5}, "bader_charge_e": -1.21, "bader_charges_e": {"Pt1": -0.21, "C2": -0.07, "C5": -0.05, "C7": -0.66, "C10": -0.07, "C13": -0.05, "C15": -0.65}, "work_function_eV": {"the_layer_alone": 5.52, "with_it": 5.07}, "to_the_nearest_spectators_Å": ["H14–Cl(l) 2.53", "H8–Cl(l) 2.67", "H8–Cl(l) 2.83"], "structure_Å": "Pt1 0.00 0.00 1.09; C2 -0.54 -1.31 2.83; H3 -1.23 -0.75 3.46; H4 0.42 -1.57 3.29; C5 -1.02 -2.07 1.78; H6 -0.37 -2.85 1.37; C7 -2.48 -2.19 1.47; H8 -2.89 -3.11 1.93; H9 -3.05 -1.33 1.86; C10 0.79 1.08 2.84; H11 1.43 0.38 3.37; H12 -0.04 1.50 3.42; C13 1.31 1.80 1.76; H14 2.31 1.54 1.42; C15 0.85 3.20 1.46; H16 1.46 3.93 2.01; H17 -0.20 3.35 1.76; Pt(s) -0.86 -1.08 -1.42; Pt(s) 0.71 1.32 -1.31; Si(s) -1.63 1.12 -0.20; Si(s) -2.80 -2.25 -0.39; Si(s) 0.91 3.59 -0.39; Cl(l) 4.02 3.35 1.00; Cl(l) -1.80 -5.27 0.81; Cl(l) -5.23 -4.67 1.68"}, "run_times": ["a search for a fragment's layers with the learned potential PET-MAD (120 atoms): 2,849 s on 16 vCPUs (AMD EPYC).", "anneals by molecular dynamics, and relaxations with a learned potential, and not DFT (105 atoms): 107 s on one shared H100.", "relaxations with a learned potential, and not DFT, 2 runs (105 to 122 atoms): 1 s each on one shared H100.", "rev-vdW-DF2 relaxation of a slab in our DFT code, 9 runs (105 to 122 atoms): 108 to 1,186 s each on 16 vCPUs (AMD EPYC, Intel Xeon).", "rev-vdW-DF2 single point on a slab in our DFT code, with a search for lower electronic states, 6 runs (105 to 122 atoms): 89 to 712 s each on 16 vCPUs (AMD EPYC, Intel Xeon).", "a search for a fragment's poses with the learned potential PET-MAD (113 atoms): 1,345 s on 16 vCPUs (AMD EPYC).", "a search for a fragment's poses among spectators with the learned potential PET-MAD (122 atoms): 1,390 s on 16 vCPUs (AMD EPYC).", "r²SCAN+rVV10 single point on a slab in our DFT code, with a search for lower electronic states, 3 runs (105 to 122 atoms): 147 to 389 s each on 16 vCPUs (AMD EPYC, Intel Xeon).", "optB88-vdW single point on a slab in our DFT code, with a search for lower electronic states, 3 runs (105 to 122 atoms): 31 to 233 s each on 16 vCPUs (AMD EPYC, Intel Xeon).", "RPBE single point on a slab in our DFT code, with a search for lower electronic states, 3 runs (105 to 122 atoms): 33 to 145 s each on 16 vCPUs (AMD EPYC, Intel Xeon).", "rev-vdW-DF2 force constants of an adsorbate by finite differences in our DFT code, 3 runs (122 atoms): 837 to 1,831 s each on 16 vCPUs (AMD EPYC, Intel Xeon).", "rev-vdW-DF2 relaxation with a molecule's height held in our DFT code, with the learned potential PET-MAD choosing the steps, 2 runs (122 atoms): 278 to 488 s each on 16 vCPUs (AMD EPYC, Intel Xeon)."]}